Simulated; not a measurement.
{"formula": "Ca3Zn2Al7", "space_group": "R-3m", "property": "optical response and colour of a metal", "method": {"name": "r²SCAN", "program": "dft", "known_error": "In our tests on 21 metals, its reflectance near 633 nm missed the measured one by 4 percentage points in the median, but by 19 to 28 in copper, TiN and AuAl₂, and in an earlier test by 38 in VN."}, "notes": ["The spectrum is that of independent particles, without local fields or spin–orbit coupling. The free electrons' damping isn't calculated, but taken as 0.1 eV. The transitions between bands are smeared by 0.1 eV, and their lifetimes, which would smooth peaks and dips, are left out.", "A reflectance is a flat surface's at normal incidence, and the colour is that of its mirror reflection in daylight. They and ε are means over polarisations. The film is free-standing and has that mean ε, and the sunlight is AM1.5G. The sphere is far smaller than the wavelength, and a value for a range is a mean over photon energy. The dip is the lowest clear local minimum from 390 to 750 nm, and its place is only rough.", "The lowest plasmon is taken as the first energy at which ε₁ rises through zero with an ε₂ under 2, or under 5 if that zero is sharp. The strongest peak of energy loss can lie far higher. Over 8 eV ε₁ often grazes zero, so the plasmon can be many eV wide, and another zero could have counted. Its energy hasn't been tested against measurement."], "values": {"unscreened_plasma_energy_of_free_electrons_eV": 4.81, "least_unscreened_plasma_energy_over_polarisations_eV": 4.11, "polarisation_of_plasmon_and_onset": "across c", "lowest_plasmon_eV": 13.31, "interband_onset_eV": null, "reflectance_percent": {"450 nm": 64, "550 nm": 65, "633 nm": 65, "650 nm": 65}, "permittivity_at_633_nm": {"ε1": -9.3, "ε2": 26}, "dip_in_reflectance": {"wavelength_nm": 410, "reflectance_percent": 61}, "interband_ε2": {"0.5 eV": 56, "0.75 eV": 60, "1 eV": 44, "1.25 eV": 41, "1.5 eV": 35, "2 eV": 25, "3 eV": 15, "5 eV": 4.1}, "plasmonic_quality_−ε1/ε2_at_633_nm": 0.35, "colour_CIELAB": {"L*": 84, "a*": -1, "b*": 1, "C*": 1}, "sunlight_absorbed_by_an_opaque_piece_percent": 32, "daylight_through_a_10_nm_film_percent": 17, "width_of_hyperbolic_range_eV": 0.0, "absorption_of_a_small_sphere_in_water_um2_per_um3": {"400 to 700 nm": 13, "700 to 1350 nm": 3.7}, "mean_interband_ε2_from_800_to_2500_nm": 46}, "structure": {"cell": {"a": 5.606, "c": 26.137}, "sites": [["Ca", "3a", 0, 0, 0], ["Ca", "6c", 0, 0, 0.1421], ["Zn", "6c", 0, 0, 0.3352], ["Al", "3b", 0, 0, 0.5], ["Al", "18h", 0.1636, 0.8364, 0.2529]], "relaxed_in": "r²SCAN", "starting_structure": "a calculated one from the Alexandria database"}, "ground_state": {"method": "r²SCAN", "program": "dft", "energy_above_hull_meV_per_atom": 22, "magnetic_order": "none"}, "notes_on_the_results": {"notes": ["The free electrons' plasma energy is 4.81 eV (5.1 across c and 4.1 along c). The plasmon is given for light polarised across c, where the crystal conducts best. With the transitions between bands, the lowest plasmon lies at 13.31 eV, where that polarisation's ε₁ rises through zero and ε₂, with the free electrons' part, is 0.17.", "For light polarised across c, the ε₂ of the transitions between bands is already over 1 at 0.3 eV, the lowest energy that is looked at, so no onset is given. A clear window, in which it stays under 1 just above the plasmon, is looked for only where the plasmon lies under 5 eV.", "At 633 nm, depending on the polarisation, it reflects 62% across c and 70% along c, a contrast of 7 points by the unrounded values.", "The absorption of a small sphere of it in water has no strong, clear peak between 0.5 and 5 eV, but rises to 93 μm² per μm³ by 5 eV. The sphere's plasmon needs ε₁ near −3.5 and a small ε₂.", "From 1.08 eV to 1.34 eV, ε₁ is negative for one polarisation and positive for another, and that is the widest of several such stretches. But to count as hyperbolic it has to be larger in size than ε₂ in both, and no such range is 0.05 eV wide. Within that stretch it comes nearest at 1.20 eV, where ε is −15 + 40i across c and 7.4 + 45i along c."]}, "run_times": {"this_property": ["r²SCAN single point with independent-particle optics (12 atoms, 256 k-points, 124 bands, k·p interpolation between the k-points): 83 s on 4 vCPUs (AMD EPYC)."]}}